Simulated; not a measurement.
{"molecule": "NHEt", "what": "The cross section and rate for the ionisation of ethylaminyl radical by electrons, with its polarisability, in the gas", "formula": "C2H6N", "smiles": "CC[NH]", "about": "Each species is calculated as one molecule in vacuum, in its lowest form found. Molecules are chosen to fill series, and some have never been made.", "method": {"structure": "The lowest form found of the neutral, a doublet, from starts that the learned potential OrbMol-v2 proposed. It was relaxed in ωB97X-D3(BJ), in PySCF.", "cross_section": "The binary-encounter-Bethe (BEB) model of Kim and Rudd (Phys. Rev. A 50, 3954), a formula with no fitted constant, on the binding and kinetic energies of Hartree–Fock orbitals from PySCF 2.15.1. Those are in def2-TZVP. The level with the largest share (78%) of the orbital that ωB97X-D3(BJ)'s ion lacks is moved to ωB97M-V's vertical ionisation energy, as is any that lies above that, and the others keep Hartree–Fock's energies, which are often too deep. The rates depend strongly on those levels, so they're rougher than the peak. It's the total over all the ions that a collision gives, but leaves out excitation followed by autoionisation. Orbitals of like energies are listed together.", "on_G₀W₀'s_levels": "The same sum, on ωB97X-D3(BJ)'s orbitals in that basis, with their binding energies from PySCF's G₀W₀ (density-fitted, by analytic continuation), and with no level moved. Each estimates a band of the photoelectron spectrum, without spin–orbit coupling, though beyond about 20 eV a real band often breaks up into satellites. Levels that DFT puts deeper than 40 eV only keep DFT's energies, and are marked so. A level's make-up is Löwdin's, in the free atoms' orbitals. Each spin has levels of its own, which only roughly stand for the ion's multiplets.", "dipole_and_polarisability": "ωB97M-V without its VV10 term, in PySCF, with all electrons in x2c-TZVPPall and diffuse functions. The polarisability is the electronic part alone, from the dipole in small static fields."}, "checks_against_measurements": ["On 13 measured peak cross sections of main-group molecules (etchants, CO2 and halides of Si, Ga, Ge and Sn), BEB on Hartree–Fock's levels is off by a mean of 1.54 Å² (20.6%), and it misses the limits that were set beforehand (20% in values, 50% in their differences, and 85% of those with the right sign). Its mean signed error is -9.8%, and its largest is 3.71 Å². Its differences between related molecules are 38% off, and 10 of the 11 that are clearly not zero have the right sign. On those 13, BEB on G₀W₀'s levels is off by 22.7%, and misses the limits too. On 7 more (alcohols, oxides of nitrogen and C2H2), which are too few to judge, the two are off by 12.5% and 20.6%, or 16.1% and 19.5% with a rough value for SiMe4.", "The rates, and the cross sections away from the peak, aren't checked.", "On 240 measured photoelectron bands up to 20 eV, of 50 small closed-shell molecules with no metal (matched in order), G₀W₀ is off by a mean of 0.24 eV (1.6%) and at most 1.0 eV, which passes the limit of 3% that was set beforehand. On 58 measured first bands of closed shells, many with heavy atoms, G₀W₀ is off by a mean of 0.15 eV (1.3%) and at most 0.5 eV, which passes the limit of 3% that was set beforehand. Radicals' aren't checked.", "On 16 measured polarisabilities (of hydrides, halides, three metallocenes and OsO4), ωB97M-V is off by a mean of 0.31 Å³ (3.6%), which passes the limit of 6% that was set beforehand, as do its trends. It had no case like this one, so this counts as unchecked."], "doubts": ["Some of these results are doubtful; see the notes after them."], "vertical_ionisation_energy_eV": {"ωB97M-V": 10.14, "PBE0-D3(BJ)": 10.12, "r²SCAN-D4": 10.05, "B2GP-PLYP-D3(BJ)": 10.28, "CCSD(T)": 10.32}, "Hartree–Fock_orbitals_[binding_eV,kinetic_eV,electrons]": [[11.3, 43.2, 1], [11.9, 41.3, 1, "moved to the ionisation energy"], [12.2, 42.7, 1], [13.5, 28.2, 1], [14.1, 35.5, 2], [14.4, 32.0, 2], [14.8, 33.6, 1], [16.6, 24.5, 1], [17.4, 31.4, 1], [17.6, 27.8, 1], [17.9, 33.3, 1], [21.8, 37.7, 1], [22.3, 36.9, 1], [26.2, 39.4, 1], [26.9, 38.4, 1], [30.6, 43.4, 1], [32.7, 49.9, 1], [305.7, 435.9, 4], [423.5, 602.1, 2]], "BEB_cross_section_Å²": {"12 eV": 0.13, "15 eV": 0.647, "20 eV": 2.19, "30 eV": 4.68, "50 eV": 6.91, "70 eV": 7.48, "100 eV": 7.38, "200 eV": 5.94, "500 eV": 3.52, "1000 eV": 2.14}, "its_peak": {"eV": 79, "Å²": 7.51}, "BEB_rate_coefficient_for_Maxwellian_electrons_m³_per_s": {"kT = 2 eV": {"value": 1e-16, "with_the_methods'_highest_and_lowest_ionisation_energies": [9.8e-17, 1.1e-16]}, "kT = 3 eV": {"value": 1e-15, "with_the_methods'_highest_and_lowest_ionisation_energies": [9.8e-16, 1e-15]}, "kT = 5 eV": {"value": 7.7e-15, "with_the_methods'_highest_and_lowest_ionisation_energies": [7.6e-15, 7.8e-15]}, "kT = 10 eV": {"value": 4.6e-14, "with_the_methods'_highest_and_lowest_ionisation_energies": [4.5e-14, 4.6e-14]}}, "on_G₀W₀'s_levels": {"G₀W₀_levels_[binding_eV,kinetic_eV,electrons,make-up]": [[10.6, 45.1, 2, "70% N 2p"], [11.3, 45.2, 1, "62% N 2p"], [13.1, 28.8, 1, "52% C 2p, 43% H 1s"], [13.5, 30.4, 1, "49% C 2p, 37% H 1s"], [13.5, 35.9, 2, "52% C 2p, 28% H 1s"], [13.9, 33.2, 2, "62% C 2p, 22% H 1s"], [15.9, 25.0, 1, "64% C 2p, 28% H 1s"], [16.4, 26.4, 1, "58% C 2p, 26% H 1s"], [16.6, 32.8, 2, "38% C 2p, 34% N 2p"], [20.1, 38.2, 2, "36% H 1s, 29% C 2s"], [23.7, 40.0, 2, "40% C 2s, 28% H 1s"], [27.1, 45.4, 1, "36% N 2s, 31% C 2s"], [28.1, 48.8, 1, "46% N 2s, 23% C 2s"], [279.7, 435.5, 4, "99% C 1s", "DFT's"], [392.3, 601.5, 2, "100% N 1s", "DFT's"]], "BEB_cross_section_Å²": {"12 eV": 0.163, "15 eV": 0.846, "20 eV": 2.6, "30 eV": 5.33, "50 eV": 7.66, "70 eV": 8.2, "100 eV": 8.04, "200 eV": 6.42, "500 eV": 3.78, "1000 eV": 2.29}, "its_peak": {"eV": 76, "Å²": 8.23}, "BEB_rate_coefficient_for_Maxwellian_electrons_m³_per_s": {"kT = 2 eV": 1.2e-16, "kT = 3 eV": 1.2e-15, "kT = 5 eV": 9.1e-15, "kT = 10 eV": 5.2e-14}, "agreement": "Its first level, at 10.58 eV, is 4% above ωB97M-V's vertical ionisation energy. Its peak is 9% above that on Hartree–Fock's levels, and its rate at kT = 3 eV is 21% above theirs."}, "in_ωB97M-V": {"dipole_moment_D": 1.91, "mean_polarisability_Å³": 5.45}, "atoms_in_ωB97X-D3(BJ)_Å": "C 0.000 0.000 0.000; C 1.383 0.023 -0.633; N 1.772 1.354 -1.021; H -0.745 0.381 -0.702; H -0.282 -1.015 0.290; H -0.020 0.634 0.889; H 2.133 -0.390 0.061; H 1.416 -0.640 -1.514; H 2.707 1.284 -1.435", "notes_on_the_results": {"doubts": ["In ωB97M-V, NHEt⁺ at the neutral's structure is a mixture of spins (⟨S²⟩ is 0.23, against 0.00 for a pure singlet), and no energy is corrected for that."]}, "run_times": ["ωB97X-D3(BJ) relaxations of a neutral species, with its vibrations, and its single points in four functionals and with spin–orbit coupling, and its ions at that structure, its Hartree–Fock orbitals and its dipole in small fields, in PySCF (9 atoms): 229 s on 4 vCPUs (AMD EPYC).", "ωB97X-D3(BJ) single points of a neutral and its cation, with the neutral's Hartree–Fock orbitals and G0W0 levels, in PySCF (9 atoms): 41 s on 4 vCPUs (AMD EPYC)."]}